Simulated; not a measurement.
{"title": "A matched pair for the selective deposition of Mo: MoCl₅, with aniline as the inhibitor, on Mo(110) and on methoxylated cristobalite", "precursor": "MoCl₅ [molybdenum pentachloride]", "inhibitor": "aniline", "co-reactant": "H₂ [hydrogen]", "series": ["Selective deposition: MoCl₅ [molybdenum pentachloride], after aniline, on two surfaces. The first is bare Mo(110), and the second is each member in turn"], "method": "Plane-wave PAW DFT, on periodic slabs. Learned potentials quenched any glass and proposed the poses and paths, and r²SCAN+rVV10 refined the lowest, so it gives the structures, bond lengths and charges. The other functionals' energies are single points on those structures, with hybrids only where the slab has a gap. A lower pose or path may exist, and only a few sorts of first reaction were searched. On a layer those were up to three sorts at what is left of the surface, and one attack on the inhibitor.", "known_errors": "Such calculations failed our test of whether they predict a measured selectivity. A kinetic rule, which we fixed beforehand, turned their energies into a call of growth on one surface, on the other, or with no selectivity. It was right for 22 of 50 published cases (44%), where always saying “no selectivity” is right for 25. Of the 25 selective cases it got 6 and had 3 backwards, and it called 9 of the other 25 selective. Where all the functionals agreed it was right for 19 of 38. On 24 further cases it got 11, as does that same guess. This tests the slabs, the energies and that rule together, and says nothing of any one energy's accuracy. The simpler comparisons of rates that are given here weren't tested themselves, and neither they nor the methods' agreement should be read as a forecast of whether or where a film grows. Each surface is one small, ideal patch, which is taken to stay as it is. A rate is that of the most reactive site that was found, however scarce, so a face with few such sites can seem as reactive as one with many. Steps, grain boundaries, dirt, later reactions, the precursor's decomposition in the gas and the growth of nuclei are left out, so a ratio of first steps' rates isn't a film's selectivity. This method's transition states missed our check against measurements: r²SCAN+rVV10 put 18 of 19, mostly of small molecules on silicon and metals, lower against the gas than experiments do, and was off by 0.38 eV on average (76% of their mean size, or 3.7 decades in a rate at 250 °C), and rev-vdW-DF2 by 0.30 eV (59%). A second check judged r²SCAN+rVV10's mean errors by pass marks that we fixed beforehand. Its measurements are mostly of small molecules, and its desorptions mostly of weakly bound ones, near 200 K. The 55 free-energy barriers to desorption from metals were 22% off, mostly too high, which passes, but is no better than guessing one value for all (rev-vdW-DF2 was 30% off, mostly too low, and misses). Without Au and Ag r²SCAN+rVV10's error is 32%, which would miss. The 31 on bare oxides and graphite were 18% off, which passes (rev-vdW-DF2 was 29% off, and misses). The 20 prefactors of desorption were 1.5 decades off, mostly too high, which only just passes, but is no better than guessing one value for all. The 16 free-energy barriers to a first reaction on metals were 26% off, mostly too low, which misses (rev-vdW-DF2 was 26% off, mostly too low, and misses). The 14 free-energy barriers to a layer's decomposition on metals were 51% off, mostly too high, which misses, and is no better than guessing one value for all (rev-vdW-DF2 was 50% off, and misses). The worst was four times too high, in a perfect layer that left its fragments no free site, and 3 more layers gave no value. The 10 chances that a precursor reacts at a collision were 4.2 decades off, too high in 8, which misses, and is no better than guessing one value for all (rev-vdW-DF2 was 4.0 decades off, too high in 8, and misses). About half of those references are our estimates from the dose that saturates a face, whereas the calculation is for its best site. The 12 chances that H₂ or CH₄ reacts at a collision with a metal were 1.6 decades off, too high in 12, which passes (rev-vdW-DF2 was 1.0 decades off, too high in 10, and passes). The 43 full layers' densities were 27% off, which misses. On metals the outcome was right for 42 of 43 molecules that react on heating, and 18 of 27 that leave whole, which misses. Another 5 of its slowest cases hadn't ended. No rate was checked for a precursor of Mo, Ru or Hf, on a native oxide, or for any precursor on a layer.", "definitions": "Energies are electronic ones, in eV, with no zero-point term. A binding energy, a top and a reaction energy count from the surface and the molecule apart, and are negative where they lie lower. A reaction's top is its highest saddle, or what stands in for one, and its products may lie higher still. Its barrier is that top above the whole molecule's bound state, as it's given. No barrier was searched between that state and the gas or a path's start, so the desorption barrier is taken as the binding's size. A reaction's values are those of the site where its path was followed, and its product may lie lower at another. A table of the fastest reaction's rates takes each method's own fastest at each temperature. But on a layer each reaction's way in from the gas was followed too, and gives the top where it's the harder step. A layer's loss counts from the intact layer, with any co-reactant apart. It's that of one of the better-held molecules, so a weaker one may go sooner, and the last ones later. A method that has no value for it is given r²SCAN+rVV10's in the fates. Those and the uptakes are a freshly dosed layer's, before any co-reactant. A star marks what is bound to the surface, and ·H a molecule or ligand that has taken up a hydrogen.", "rates": {"about": "Rates are by transition-state theory, from each named method's energies on r²SCAN+rVV10's structures, with a value for each temperature. The spread is the range of the methods' logarithms. rev-vdW-DF2 and optB88-vdW are close kin, so their agreement shows little. Gases are ideal, with their translation, rigid rotation, symmetry number and spin. Calculated vibrations are r²SCAN+rVV10's harmonic ones, of the whole molecule and of the surface's light atoms that it engages. A small imaginary one counts as real, and any under 50 cm⁻¹ is raised to that. Vibrations from the clean face are r²SCAN+rVV10's harmonic ones for the same sort of state without the inhibitor, so they leave out any entropy that crowding takes. Estimated vibrations come from a rule of ours, which turns a gas's rigid motions into soft vibrations and is fitted to calculated ones, so their prefactors are only typical ones. On 919 calculated states, most of them outside that fit, it misses the free energy's thermal part by 12% on average (about 13-fold in a rate at 280 °C), and by far more with bulky ligands, so it's shifted to match a like calculated state where there is one. Every site is taken to cover 0.2 nm², to match the calculated one, to ignore its neighbours and to trap each molecule that strikes it while it's empty. Desorption follows from that by detailed balance. “At once” marks a constant over kT/h, about 10¹³ s⁻¹, where this theory fails and no spread is given. A reaction's rate is how fast an unreacted site is converted for good, if that were its only reaction. A product can fall back until its by-product leaves, or until a further step uses it up, which is assumed to take a second. Only the time that a site spends unreacted is counted, so a rate can exceed that step's. A reaction with no barrier, whose product lies below the bound molecule, is taken straight from the gas, with no wait as that molecule, so its rate is an upper limit. A layer's group that leaves as a molecule counts as lost only once it's in the gas. An H atom that splits off an arriving molecule on a metal is assumed not to return. The rate includes the wait for a molecule, so it can't exceed the collisions, and methods that all reach that limit may still differ on the barrier. Tunnelling, other conformers and a weakly bound molecule's free gliding are left out, so the spread isn't the whole error. These are single steps on an ideal face, and not rates of growth.", "celsius": [250, 400, 550], "pressures_Pa": {"precursor": 10, "inhibitor": 100, "co-reactant": 100}}, "surfaces": {"Mo(110)": {"is": "bare Mo(110)", "work_function_eV": {"r²SCAN+rVV10": 4.74}}, "methoxylated cristobalite": {"is": "α-cristobalite SiO₂(101) with 4.9 OCH₃ per nm²", "slab's_band_edges_from_the_vacuum_eV": {"r²SCAN+rVV10": {"highest_filled": -6.72, "lowest_empty": -0.47}, "HSE06-D3(BJ)": {"highest_filled": -7.58, "lowest_empty": -0.55}}}}, "precursor_on_the_clean_surfaces": {"Mo(110)": {"cell": "1.12 nm², 64 atoms before the gas, 3×3 k-points and 510 eV", "doubts": ["Some of these results are doubtful; see the notes after them."], "whole_molecule": {"held_by": "4 bonds between its Mo and the face's Mo and 8 bonds between its Cl and the face's Mo", "shortest_distances_Å": {"its Mo to the face's Mo": 2.58, "its Cl to the face's Mo": 2.41}, "its_most_stretched_bond": "Mo–Cl, by 16%", "bader_charge_of_the_bound_molecule_e": -1.8, "binding_energy_eV": {"r²SCAN+rVV10": -6.78, "rev-vdW-DF2": -6.31, "optB88-vdW": -6.23, "spread": "0.55 eV (8%)"}, "vibrations": "calculated", "desorption": {"log10_prefactor_per_second_at_400_C": 17.4, "log10_rate_constant_per_second": {"r²SCAN+rVV10": [-46.6, -32.3, -23.3], "rev-vdW-DF2": [-42.0, -28.8, -20.4], "optB88-vdW": [-41.3, -28.2, -19.9], "spread": [5.3, 4.1, 3.4]}}}, "fastest_reaction_by_r²SCAN+rVV10_at_400_C": {"equation": "MoCl₅ → MoCl₄* + Cl*", "doubts": ["Some of these results are doubtful; see the notes after them."], "sort": "scission of its Mo–Cl bond", "bader_charge_of_the_gas's_atoms_at_its_end_e": -2.19, "reaction_energy_eV": {"r²SCAN+rVV10": -7.56, "rev-vdW-DF2": -6.98, "optB88-vdW": -6.85, "spread": "0.71 eV (9%)"}, "vibrations": "calculated", "notes_on_the_results": {"doubts": ["No barrier was found on the path to its product, so its rate is an upper limit."]}}, "log10_rate_of_the_fastest_reaction_per_site_per_second": {"r²SCAN+rVV10": [4.1, 4.1, 4.0], "rev-vdW-DF2": [4.1, 4.1, 4.0], "optB88-vdW": [4.1, 4.1, 4.0], "spread": [0.0, 0.0, 0.0]}, "notes_on_the_results": {"doubts": ["The search for poses also met a reacted state (MoCl₅ → MoCl₃* + Cl* + Cl*) at about -7.7 eV in r²SCAN+rVV10, below the bound molecule and every product on the surface that is given. No path to it is given, so the molecule may be held more firmly than these values and rates suggest."]}}, "methoxylated cristobalite": {"cell": "1.63 nm², 136 atoms before the gas, 1×1 k-points and 540 eV", "doubts": ["Some of these results are doubtful; see the notes after them."], "whole_molecule": {"held_by": "1 bond between its Mo and the face's O", "shortest_distances_Å": {"its Mo to the face's O": 2.25}, "its_most_stretched_bond": "Mo–Cl, by 3%", "bader_charge_of_the_bound_molecule_e": -0.11, "binding_energy_eV": {"r²SCAN+rVV10": -0.82, "rev-vdW-DF2": -0.61, "optB88-vdW": -0.89, "HSE06-D3(BJ)": -0.82, "spread": "0.28 eV (34%)"}, "vibrations": "calculated", "desorption": {"log10_prefactor_per_second_at_400_C": 17.4, "log10_rate_constant_per_second": {"r²SCAN+rVV10": [10.8, 12.3, 13.2], "rev-vdW-DF2": [12.8, "at once", "at once"], "optB88-vdW": [10.2, 11.8, 12.8], "HSE06-D3(BJ)": [10.8, 12.3, "at once"], "spread": [2.6, null, null]}}}, "fastest_reaction_by_r²SCAN+rVV10_at_400_C": {"equation": "OMe* + MoCl₅ → Cl* + MoCl₄(OMe)", "doubts": ["Its top is the highest structure on the lowest way through all that DFT's search calculated, and may be no true saddle.", "Some of these results are doubtful; see the notes after them."], "sort": "a swap of its Cl for the face's OMe", "lengths_at_its_top_Å": {"O–Si, parting": 1.77, "Mo–O, forming": 2.17, "Cl–Si, forming": 2.61}, "barrier_eV": {"r²SCAN+rVV10": 1.23, "rev-vdW-DF2": 1.19, "optB88-vdW": 1.24, "HSE06-D3(BJ)": 1.22, "spread": "0.05 eV (4%)"}, "reaction_energy_with_the_by_product_in_the_gas_eV": {"r²SCAN+rVV10": -0.02, "rev-vdW-DF2": 0.02, "optB88-vdW": 0.06, "HSE06-D3(BJ)": -0.05, "spread": "0.11 eV"}, "desorption_barrier_of_the_by_product_eV": {"r²SCAN+rVV10": 0.68, "rev-vdW-DF2": 0.58, "optB88-vdW": 0.82, "HSE06-D3(BJ)": 0.72, "spread": "0.24 eV (35%)"}, "vibrations": "calculated and estimated", "log10_prefactor_per_second_at_400_C": 11.5, "notes_on_the_results": {"doubts": ["An approximate top stands in for its transition state, so its rate is rough."]}}, "log10_rate_of_the_fastest_reaction_per_site_per_second": {"r²SCAN+rVV10": [-7.0, -5.9, -5.2], "rev-vdW-DF2": [-8.6, -7.1, -6.2], "optB88-vdW": [-6.5, -5.5, -4.8], "HSE06-D3(BJ)": [-6.9, -5.9, -5.1], "spread": [2.1, 1.6, 1.4]}, "other_reactions": [{"equation": "MoCl₅ → MoCl₄* + Cl*, opening one of the face's Si–O bonds", "doubts": ["Some of these results are doubtful; see the notes after them."], "r²SCAN+rVV10": {"reaction_energy_eV": 0.98}, "notes_on_the_results": {"doubts": ["At 400 °C its product mostly falls back.", "Another proposed path, which might be lower, came to nothing in DFT.", "A path with a saddle 0.45 eV lower was passed over, for its poorer product or its other stages."]}}], "notes_on_the_results": {"doubts": ["D3's coefficients for Mo switch near these structures, by a step of about 0.08 eV for each such atom, so HSE06-D3(BJ)'s values are less sure."]}}}, "inhibitor_on_the_clean_surfaces": {"Mo(110)": {"cell": "1.12 nm², 64 atoms before the gas, 3×3 k-points and 510 eV", "whole_molecule": {"held_by": "10 bonds between its C and the face's Mo and 1 bond between its N and the face's Mo", "shortest_distances_Å": {"its C to the face's Mo": 2.2, "its N to the face's Mo": 2.3}, "its_most_stretched_bond": "C–C, by 5%", "bader_charge_of_the_bound_molecule_e": -0.97, "binding_energy_eV": {"r²SCAN+rVV10": -3.47, "rev-vdW-DF2": -3.16, "optB88-vdW": -2.94, "spread": "0.53 eV (15%)"}, "vibrations": "calculated", "desorption": {"log10_prefactor_per_second_at_400_C": 18.8, "log10_rate_constant_per_second": {"r²SCAN+rVV10": [-14.3, -6.9, -2.2], "rev-vdW-DF2": [-11.3, -4.6, -0.3], "optB88-vdW": [-9.2, -2.9, 1.0], "spread": [5.1, 4.0, 3.2]}}}, "fastest_reaction_by_r²SCAN+rVV10_at_400_C": {"equation": "aniline → NHPh* + H*, by N–H scission", "doubts": ["Some of these results are doubtful; see the notes after them."], "sort": "scission of its N–H bond", "lengths_at_its_top_Å": {"N–H, parting": 1.4}, "bader_charge_of_the_gas's_atoms_at_its_end_e": -1.69, "barrier_eV": {"r²SCAN+rVV10": 0.92, "rev-vdW-DF2": 0.9, "optB88-vdW": 0.92, "spread": "0.02 eV (2%)"}, "top_eV": {"r²SCAN+rVV10": -2.55, "rev-vdW-DF2": -2.26, "optB88-vdW": -2.02, "spread": "0.53 eV (21%)"}, "reaction_energy_eV": {"r²SCAN+rVV10": -3.72, "rev-vdW-DF2": -3.34, "optB88-vdW": -3.16, "spread": "0.56 eV (15%)"}, "vibrations": "calculated", "log10_prefactor_per_second_at_400_C": 13.5, "notes_on_the_results": {"doubts": ["By r²SCAN+rVV10 at 400 °C its H could return within a second, so its rate holds only if that H is carried off.", "Its reaction energy is that of a lower form of the product, to which no way was calculated."]}}, "log10_rate_of_the_fastest_reaction_per_site_per_second": {"r²SCAN+rVV10": [5.3, 5.3, 5.3], "rev-vdW-DF2": [5.3, 5.3, 5.3], "optB88-vdW": [5.3, 5.3, 5.3], "spread": [0.0, 0.0, 0.0]}, "other_reactions": [{"equation": "aniline → C₆H₆N* + H*, by C–H scission", "r²SCAN+rVV10": {"reaction_energy_eV": -3.48}}]}, "methoxylated cristobalite": {"cell": "1.63 nm², 136 atoms before the gas, 1×1 k-points and 540 eV", "whole_molecule": {"held_by": "2 hydrogen bonds between its H and the face's O", "shortest_distances_Å": {"its H to the face's O": 1.98}, "bader_charge_of_the_bound_molecule_e": 0.0, "binding_energy_eV": {"r²SCAN+rVV10": -0.64, "rev-vdW-DF2": -0.56, "optB88-vdW": -0.74, "HSE06-D3(BJ)": -0.65, "ωB97M-V": -0.65, "spread": "0.18 eV (28%)"}, "vibrations": "calculated", "desorption": {"log10_prefactor_per_second_at_400_C": 16.6, "log10_rate_constant_per_second": {"r²SCAN+rVV10": [11.8, 12.9, "at once"], "rev-vdW-DF2": [12.5, "at once", "at once"], "optB88-vdW": [10.9, 12.2, 13.0], "HSE06-D3(BJ)": [11.7, 12.8, "at once"], "ωB97M-V": [11.7, 12.9, "at once"], "spread": [1.6, null, null]}}}, "fastest_reaction_by_r²SCAN+rVV10_at_400_C": {"equation": "OMe* + aniline → NHPh* + MeOH", "sort": "condensation of its N–H with the face's OMe", "lengths_at_its_top_Å": {"O–Si, parting": 1.98, "H–N, parting": 1.25, "H–O, forming": 1.22, "N–Si, forming": 1.9}, "barrier_eV": {"r²SCAN+rVV10": 1.95, "rev-vdW-DF2": 1.96, "optB88-vdW": 1.98, "HSE06-D3(BJ)": 2.06, "ωB97M-V": 2.02, "spread": "0.11 eV (6%)"}, "top_eV": {"r²SCAN+rVV10": 1.31, "rev-vdW-DF2": 1.4, "optB88-vdW": 1.24, "HSE06-D3(BJ)": 1.4, "ωB97M-V": 1.37, "spread": "0.16 eV (12%)"}, "reaction_energy_with_the_by_product_in_the_gas_eV": {"r²SCAN+rVV10": 0.25, "rev-vdW-DF2": 0.28, "optB88-vdW": 0.19, "HSE06-D3(BJ)": 0.15, "ωB97M-V": 0.18, "spread": "0.13 eV (52%)"}, "desorption_barrier_of_the_by_product_eV": {"r²SCAN+rVV10": 0.39, "rev-vdW-DF2": 0.31, "optB88-vdW": 0.42, "HSE06-D3(BJ)": 0.32, "ωB97M-V": 0.4, "spread": "0.11 eV (28%)"}, "vibrations": "calculated", "log10_prefactor_per_second_at_400_C": 10.5}, "log10_rate_of_the_fastest_reaction_per_site_per_second": {"r²SCAN+rVV10": [-13.7, -10.9, -9.1], "rev-vdW-DF2": [-14.5, -11.6, -9.6], "optB88-vdW": [-13.0, -10.4, -8.7], "HSE06-D3(BJ)": [-14.6, -11.6, -9.6], "ωB97M-V": [-14.3, -11.4, -9.5], "spread": [1.6, 1.2, 0.9]}, "other_reactions": [{"equation": "aniline → NHPh* + H*, by N–H scission, opening one of the face's Si–O bonds", "r²SCAN+rVV10": {"reaction_energy_eV": 0.84}, "notes_on_the_results": {"doubts": ["At 400 °C its product mostly falls back."]}}, {"equation": "aniline → C₆H₆N(CH₃)* + H*, with what it took from the face in brackets", "doubts": ["Some of these results are doubtful; see the notes after them."], "r²SCAN+rVV10": {"top_eV": 2.15, "reaction_energy_eV": -1.08}, "notes_on_the_results": {"doubts": ["Its product is a neutral C₇H₉N with no bond to the face, which could desorb. That wasn't calculated, so its rate isn't that of anything's staying, and leaves out any escape before that product falls back."]}}]}}, "inhibitor_layers": {"Mo(110)": {"form": "a layer of C₆H₆N from aniline, held by N–Mo and C–Mo bonds (aniline → C₆H₆N* + ½ H₂)", "molecules_in_the_cell": 4, "molecules_per_nm2": 2.6, "height_Å": 2.8, "bonds_to_the_face": {"N–Mo": {"for_each_molecule": 2.2, "mean_Å": 2.29}, "C–Mo": {"for_each_molecule": 9.5, "mean_Å": 2.43}}, "share_of_the_face_hidden_from_above": 0.93, "widest_opening_from_above_Å": 1.1, "widest_opening_with_one_missing_Å": 4.7, "energy_of_adding_the_first_eV": {"r²SCAN+rVV10": -3.3, "rev-vdW-DF2": -3.06, "optB88-vdW": -2.84, "spread": "0.46 eV (14%)"}, "loss_by_H₂": {"equation": "C₆H₆N* + H₂ → aniline + H*", "doubts": ["Some of these results are doubtful; see the notes after them."], "top_eV": {"r²SCAN+rVV10": 1.12, "rev-vdW-DF2": 1.14, "optB88-vdW": 1.23, "spread": "0.11 eV (10%)"}, "note": "In r²SCAN+rVV10 its top is crossed far faster than this, and the rate is set by the escape of what leaves.", "reaction_energy_with_the_by_product_adsorbed_eV": {"r²SCAN+rVV10": -0.27, "rev-vdW-DF2": -0.11, "optB88-vdW": -0.04, "spread": "0.23 eV (85%)"}, "reaction_energy_with_the_by_product_in_the_gas_eV": {"r²SCAN+rVV10": 2.42, "rev-vdW-DF2": 2.2, "optB88-vdW": 2.02, "spread": "0.40 eV (17%)"}, "the_same_with_the_product_settled_to_a_lower_form_which_the_rates_do_not_use_eV": {"r²SCAN+rVV10": 2.03, "rev-vdW-DF2": 1.83, "optB88-vdW": 1.66, "spread": "0.37 eV (18%)"}, "vibrations": "calculated", "notes_on_the_results": {"doubts": ["A stretch of its way has no located saddle, and a higher one may lie there.", "One of its bonds parts where no saddle was located, so its saddle is that of another stage.", "The layer is crowded, in that its weakest molecule gains 0.5 eV less than a lone one in r²SCAN+rVV10. Any one molecule's loss can relieve that, so a fast loss may only thin the layer."]}}}, "methoxylated cristobalite": {"no_layer": "No layer was built, since by r²SCAN+rVV10 the whole molecule leaves within a second even at 100 °C, and no reaction that was found would leave a lasting product within an hour at 1 kPa and up to 400 °C."}}, "precursor_on_a_full_layer": {"Mo(110)": {"doubts": ["Some of these results are doubtful; see the notes after them."], "whole_molecule": {"held_by": "the charge that it has traded with the surface, with hydrogen bonding of its Cl to an inhibitor's H", "shortest_distances_Å": {"its Cl to an inhibitor's H": 2.27}, "height_of_its_Mo_above_the_undisturbed_layer's_highest_heavy_atom_Å": 3.3, "bader_charge_of_the_bound_molecule_e": -0.88, "binding_energy_eV": {"r²SCAN+rVV10": -2.32, "rev-vdW-DF2": -1.84, "optB88-vdW": -2.09, "spread": "0.48 eV (21%)"}, "vibrations": "estimated", "desorption": {"log10_prefactor_per_second_at_400_C": 16.8, "log10_rate_constant_per_second": {"r²SCAN+rVV10": [-4.1, 0.6, 3.5], "rev-vdW-DF2": [0.5, 4.1, 6.4], "optB88-vdW": [-2.0, 2.3, 4.9], "spread": [4.6, 3.5, 2.9]}}}, "fastest_reaction_by_r²SCAN+rVV10_at_400_C": {"equation": "[C₆H₅N]H* + MoCl₅ → [C₆H₅N]MoCl₄* + HCl, where the inhibitor's group is in square brackets", "sort": "an attack at the inhibitor's own N–H", "lengths_at_its_top_Å": {"N–H, parting": 1.53, "H–Cl, forming": 1.43, "Mo–N, forming": 1.88}, "barrier_eV": {"r²SCAN+rVV10": 1.76, "rev-vdW-DF2": 1.5, "optB88-vdW": 1.49, "spread": "0.27 eV (15%)"}, "reaction_energy_with_the_by_product_in_the_gas_eV": {"r²SCAN+rVV10": -0.73, "rev-vdW-DF2": -0.54, "optB88-vdW": -0.74, "spread": "0.20 eV (27%)"}, "desorption_barrier_of_the_by_product_eV": {"r²SCAN+rVV10": 0.6, "rev-vdW-DF2": 0.57, "optB88-vdW": 0.63, "spread": "0.06 eV (10%)"}, "vibrations": "estimated", "log10_prefactor_per_second_at_400_C": 12.0}, "note_on_the_rates": "They take the molecule to wait as the bound ion, whose coverage isn't known. An empty site's rate, which is an upper limit, has a log10 of 2.3 at 400 °C in r²SCAN+rVV10.", "log10_rate_of_the_fastest_reaction_per_site_per_second": {"r²SCAN+rVV10": [-1.2, 1.1], "rev-vdW-DF2": [-2.4, 0.5, 0.4], "optB88-vdW": [-2.3, 0.9, 2.0]}, "notes_on_the_results": {"doubts": ["The bound precursor is partly or wholly an ion, with no bond to the face or the layer. Such ions repel, so this binding holds only for about one to a cell, and doesn't show that they would fill the sites. No hybrid checked that transfer of charge, which semilocal functionals tend to overstate."]}}}, "precursor_on_a_layer_with_one_molecule_missing": {"Mo(110)": {"not_searched": ["No further reaction was searched, since in the learned potential the precursor reacts freely with the face itself."], "whole_molecule": {"held_by": "bonding of its Mo to the face's Mo and bonding of its Cl to the face's Mo", "shortest_distances_Å": {"its Cl to the face's Mo": 2.48, "its Mo to the face's Mo": 2.53}, "height_of_its_Mo_above_the_undisturbed_layer's_highest_heavy_atom_Å": -0.2, "bader_charge_of_the_bound_molecule_e": -2.05, "binding_energy_eV": {"r²SCAN+rVV10": -6.45, "rev-vdW-DF2": -5.9, "optB88-vdW": -5.85, "spread": "0.60 eV (9%)"}, "vibrations": "estimated", "desorption": {"log10_prefactor_per_second_at_400_C": 18.1, "log10_rate_constant_per_second": {"r²SCAN+rVV10": [-42.8, -29.2, -20.6], "rev-vdW-DF2": [-37.5, -25.1, -17.2], "optB88-vdW": [-37.0, -24.7, -16.9], "spread": [5.8, 4.5, 3.7]}}}, "fastest_reaction_by_r²SCAN+rVV10_at_400_C": {"equation": "MoCl₅ → MoCl₄* + Cl*", "doubts": ["Some of these results are doubtful; see the notes after them."], "sort": "scission of its Mo–Cl bond", "reaction_energy_eV": {"r²SCAN+rVV10": -6.49, "rev-vdW-DF2": -5.87, "optB88-vdW": -5.77, "spread": "0.72 eV (11%)"}, "vibrations": "from the clean face and estimated", "notes_on_the_results": {"doubts": ["No barrier was found on the path to its product, so its rate is an upper limit.", "That nothing hinders its way from the gas is the learned potential's finding alone."]}}, "log10_rate_of_the_fastest_reaction_per_site_per_second": {"r²SCAN+rVV10": [4.1, 4.1, 4.0], "rev-vdW-DF2": [4.1, 4.1, 4.0], "optB88-vdW": [4.1, 4.1, 4.0], "spread": [0.0, 0.0, 0.0]}}}, "comparison": {"about": "These are calculated steps on ideal slabs, and no forecast of whether or where a film grows, even where the methods agree. A rule that we built on such steps called 22 of 50 published cases of selective deposition rightly (44%), where always saying “no selectivity” gets 25. What follows comes from the same states as the rates above. The precursor's uptake is how often an empty site gains it for at least a second. Where the bound molecule stays that long, every collision is assumed to count, less any that a calculated saddle before that state turns back. Otherwise it's the collisions times the chance of its likeliest reaction that leaves its central atom there. It has a range where a product can fall back or carry that atom off, or where the whole molecule, if it ignored its neighbours, would fill most sites but leaves within a second, as the further step that uses that state up takes a second or no time. Where r²SCAN+rVV10 has a by-product leave within that second, its calculated exit is the further step, and gives no range. By our own criterion the inhibitor stays where a lone molecule takes the layer's form within 100 s at 100 Pa, and then can't return to the gas within a second. A form that loses an H to a metal, or an acidic one to a bare metallic nitride's N or a metal's adsorbed O (whose hop to the metal is assumed), stays instead unless it's over 0.2 eV uphill in free energy, with that H adsorbed or gone as H₂ at 0.1 Pa, and always where we lack the H's energy. The layer is then taken to be complete, unless heat removes one of its molecules, or takes one over the top of a scission on a metal (other than a β hydrogen's), within a second, which may only thin it, and the precursor then has no rate. Nor has it where a form that wouldn't last crosses such a top, or loses one of two fragments other than H, sooner than it returns to the gas. Otherwise, where no form stays the surface is taken to be clean, though a few molecules may still break there, and where only another form does, whose layer wasn't calculated, the precursor has no rate. A layer is full by our own cut-off on what a further molecule gains, and a missing molecule's site is as it was before the inhibitor came. Further bonds, cross-links and reactions of a molecule's leftover ligands are left out, and only a few sorts of loss were searched. A form that has given off a by-product is assumed not to return, though on a hydroxylated oxide it might, by taking a neighbouring OH's proton.", "the_inhibitor's_fate": {"Mo(110)": {"note": "These leave out its decomposition, which has no calculated rate.", "r²SCAN+rVV10": ["stays unless it decomposes", "stays unless it decomposes", "stays unless it decomposes"], "rev-vdW-DF2": ["stays unless it decomposes", "stays unless it decomposes", "stays unless it decomposes"], "optB88-vdW": ["stays unless it decomposes", "stays unless it decomposes", "stays unless it decomposes"]}, "methoxylated cristobalite": {"r²SCAN+rVV10": ["reacts too slowly to stay", "reacts too slowly to stay", "reacts too slowly to stay"], "rev-vdW-DF2": ["reacts too slowly to stay", "reacts too slowly to stay", "reacts too slowly to stay"], "optB88-vdW": ["reacts too slowly to stay", "reacts too slowly to stay", "reacts too slowly to stay"], "HSE06-D3(BJ)": ["reacts too slowly to stay", "reacts too slowly to stay", "reacts too slowly to stay"], "ωB97M-V": ["reacts too slowly to stay", "reacts too slowly to stay", "reacts too slowly to stay"]}}, "log10_of_the_precursor's_uptake_on_Mo(110)_over_that_on_methoxylated cristobalite": {"without the inhibitor": {"r²SCAN+rVV10": ["11.1 to 29.3", "10.0 to 27.1", "9.2 to 25.6"], "rev-vdW-DF2": ["12.7 to 31.8", "11.2 to 29.0", "10.2 to 27.2"], "optB88-vdW": ["10.6 to 29.3", "9.6 to 27.0", "8.9 to 25.6"], "spread": [2.5, 2.0, 1.6]}}, "at_400_C": {"the inhibitor": "By r²SCAN+rVV10, on Mo(110) the inhibitor stays unless it decomposes, and on methoxylated cristobalite it reacts too slowly to stay. On Mo(110) no rate is given for the layer's loss by heat. The film's own surface is like Mo(110), so in this model further doses of the inhibitor would fare on the film as they do there.", "without the inhibitor": "By r²SCAN+rVV10, on Mo(110) the precursor binds by 6.8 eV and stays, and is assumed to be taken up at every collision, which is an upper limit, as any barrier on its way in is left out. On methoxylated cristobalite the precursor is taken up by reacting (MoCl₅ → MoCl₄* + Cl*, opening one of the face's Si–O bonds), at under 10^-10 s⁻¹, or at very roughly 10^-6 s⁻¹ if the product of another path (OMe* + MoCl₅ → Cl* + MoCl₄(OMe)), which can fall back or desorb, is used up at once. On methoxylated cristobalite that reaction may have an easier way than the one that is given, so the rate may be too low. Its calculated uptake is at least tenfold faster on Mo(110) by all 3 methods."}}, "run_times": {"about": "Measured hours of all the calculations that this pair draws on, most of which other records share. A card is a GPU.", "programs": ["dft", "dft", "PET-MAD-S 1.6.0", "simple-dftd3 1.7"], "r²SCAN+rVV10": {"core_hours": 1419.86, "card_hours": 0.94}, "rev-vdW-DF2": {"core_hours": 107.52}, "optB88-vdW": {"core_hours": 118.27}, "HSE06-D3(BJ)": {"core_hours": 69.61}, "ωB97M-V": {"core_hours": 48.1}, "searches, and other runs": {"core_hours": 361.42, "card_hours": 0.24}}}